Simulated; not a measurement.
{"formula": "C22H14", "space_group": "P2_1", "property": "point defect", "of": {"defect": "N on C's site", "site": ["C", "2a", 0.3959, 0.4555, 0.585]}, "method": {"name": "HSE06 supercell at one k-point, with the atoms held where r²SCAN+rVV10 left them after a search in PBEsol, and corrected for its size", "program": "VASP 6.6.1, with our DFT code for the band gap and the permittivities, and pydefect 0.10.1 for the correction"}, "notes": ["Only the nearest neighbours are listed, so longer bonds may be left out.", "The remaining notes are on the crystal's structure and ground state.", "In a crystal of molecules, the gap in r²SCAN+rVV10 was typically 35 to 45% narrower than by G₀W₀ in our tests."], "caution": "Some of these results are doubtful; see the notes after them.", "structure": {"cell": {"a": 8.33, "b": 5.948, "c": 13.329, "beta": 89.36}, "sites": [["C", "2a", -0.0002, 0.0104, 0.1569], ["C", "2a", 0.0381, 1.0091, 0.2573], ["C", "2a", 0.0534, 0.8377, 0.0931], ["C", "2a", 0.1269, 1, 0.4712], ["C", "2a", 0.1291, 0.8336, 0.2991], ["C", "2a", 0.1419, 0.6631, 0.1317], ["C", "2a", 0.1702, 0.9957, 0.5698], ["C", "2a", 0.1718, 0.8265, 0.4039], ["C", "2a", 0.1796, 0.656, 0.2345], ["C", "2a", 0.2604, 0.6423, 0.4414], ["C", "2a", 0.2614, 0.817, 0.6099], ["C", "2a", 0.2682, 0.4741, 0.275], ["C", "2a", 0.2682, 0.9846, 0.783], ["C", "2a", 0.3064, 0.467, 0.374], ["C", "2a", 0.3051, 0.6372, 0.5454], ["C", "2a", 0.3082, 0.8129, 0.7141], ["C", "2a", 0.3156, 0.9729, 0.8818], ["C", "2a", 0.3959, 0.4555, 0.585], ["C", "2a", 0.3982, 0.6267, 0.7498], ["C", "2a", 0.4047, 0.7885, 0.9163], ["C", "2a", 0.4408, 0.4507, 0.6827], ["C", "2a", 0.4451, 0.6184, 0.8509], ["H", "2a", -0.0033, 0.1464, 0.3039], ["H", "2a", 0.025, 0.8423, 0.014], ["H", "2a", 0.0728, 0.6465, 0.8721], ["H", "2a", 0.0577, 0.1419, 0.4449], ["H", "2a", 0.1334, 0.1338, 0.6176], ["H", "2a", 0.1845, 0.5275, 0.0838], ["H", "2a", 0.199, 0.129, 0.7595], ["H", "2a", 0.2818, 0.1067, 0.9332], ["H", "2a", 0.3059, 0.3397, 0.2252], ["H", "2a", 0.3739, 0.3242, 0.4008], ["H", "2a", 0.4307, 0.3171, 0.5371], ["H", "2a", 0.4403, 0.7789, 0.9942], ["H", "2a", 0.4847, 0.975, 0.1249], ["H", "2a", 0.4904, 0.8101, 0.2889]], "relaxed_in": "r²SCAN+rVV10", "starting_structure": "a measured one from the Crystallography Open Database"}, "values": {"host_band_gap_eV": 2.96, "stable_charges": [1, 0], "transition_levels": [{"charges": "+1/0", "above_valence_band_eV": 1.3, "below_conduction_band_eV": 1.66}]}, "ground_state": {"method": "r²SCAN+rVV10", "program": "our DFT code", "energy_above_hull_meV_per_atom": 135, "magnetic_order": "none"}, "notes_on_the_results": {"notes": ["Charges from +1 to −1 were calculated, in a supercell of 144 atoms whose images lie 10.2 Å apart. There, at one mean-value k-point, away from Γ, VASP relaxed eleven defect structures with PBEsol, and then, with r²SCAN+rVV10, the best at each charge that the defect held. A relaxation stops, often at its first step in the second functional, once it is predicted to gain under 4 meV more in the first or 8 meV in the second, and that gain is counted. One that runs out of steps may have up to 50 meV left. The size correction (after Kumagai and Oba) uses a static permittivity of 2.8 to 4.9 by axis. Of three sites it is on the one that is lowest at a charge of +1, by 0.19 and 0.57 eV in PBEsol. Its other charges were started only there, and on another site its levels may differ. Of the 22 sites that C has, only three were calculated.", "VASP then ran HSE06 on three of the defect's structures and on the perfect cell, with the atoms held. Those are the states that were stable in r²SCAN or might become so, and the hybrid hasn't tested any other charge. The valence-band top is the perfect cell's highest level, moved by r²SCAN's step from its k-point to the true top, and the gap of 3.0 eV is HSE06's by our DFT code.", "As the Fermi level rises through the gap, the defect's charge goes from +1 to 0. (+1/0) lies 1.30 eV above the valence-band top and 1.66 eV below the conduction-band bottom. No negative state was found to be stable in the gap (though the crossing (0/−1) lies only 0.32 eV inside the conduction band).", "Counting from the valence-band top, the study from r²SCAN+rVV10's energies, in the same gap, has (+1/0) at 1.19 eV.", "At a charge of +1, it has 1 H at 1.02 Å, where C had 1 H at 1.08 Å. At a charge of 0, with one unpaired electron and 61% of the atoms' spin on three C and one N, it has 1 H at 1.01 Å, where C had 1 H at 1.08 Å.", "At a charge of −1 the extra electrons spread widely from each of the search's usual starting structures that settled in PBEsol, whose conduction band lies too low. So three distorted starting structures were relaxed again at a k-point where that band lies 0.07 eV higher. None gave a settled structure with those electrons localised in the gap. A DX centre isn't ruled out.", "HSE06 often makes so wide a gap too narrow, by a few tenths of an eV or, in the widest, by over 2 eV, so levels may lie further from one edge or both than is given, and one just inside the true gap may be missed."], "on_the_method": {"known_error": "Twenty donors' levels were 0.13 eV from measured ones on average, but the eight deeper than 0.1 eV were 0.3 off and the worst 1.2."}}, "run_times": {"this_property": ["Our DFT code, r²SCAN single point, 2 runs (72 atoms): 16 s (18 k-points) and 21 s (60 k-points) on 16 vCPUs.", "Our DFT code, r²SCAN single point with band energies, 4 runs (72 atoms): from 16 s (32 k-points, bands at 4 k-points) to 39 s (18 k-points, bands at 23 k-points) on 16 vCPUs, summing to 1.8 min.", "Our DFT code, HSE06 single point with band energies (72 atoms, 18 k-points, bands at 1 k-point): 5.2 min on 32 vCPUs (Intel Xeon).", "Our DFT code, r²SCAN DFPT Γ-point phonons, permittivity and Born charges with their ground state (72 atoms, 24 k-points, further k-points of its own for the field's response): 4.0 min on 16 vCPUs (AMD EPYC).", "pydefect, finite-size charge corrections, 13 runs: 2 to 3 s each on 4 vCPUs (AMD EPYC), summing to 34 s.", "Its runs, timed or not, include those on the perfect crystal, and the semilocal search for the defect's structures."]}}